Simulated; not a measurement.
{"step": "CHC(O)CHC(O)O* → CC(O)CHC(O)O* + H*", "face": "Rh(100)", "about": "Part of a network of reactions for the thermal atomic layer deposition of Rh on itself. The slab was cut from the crystal at rev-vdW-DF2's lattice (a = 3.811 Å), and is 7.6 Å thick, with its lowest 60% of atoms held. In rev-vdW-DF2 its surface energy is 14% above that of the lowest face that was tried, (111). In rev-vdW-DF2's tests of this slab with Cl, CO and an adatom, a finer k-mesh than the energies' moved an energy of adsorption by up to 0.01 eV (0.6%), a wider cell (where the site was the same) by 0.007 eV (0.4%), and more held layers by 0.02 eV (1.1%), where the percentages are of those energies' mean size.", "method": "Plane-wave PAW DFT in our DFT code. rev-vdW-DF2 made the structures and vibrations, from starts that learned potentials proposed, and r²SCAN+rVV10, optB88-vdW and RPBE are single points on those structures. optB88-vdW is close kin to rev-vdW-DF2, so their agreement shows little, and RPBE has no dispersion, so it binds large fragments too weakly. A star marks what is adsorbed. Each fragment is alone in its cell on a clean face, where a film that grows is crowded and rough. Energies are electronic, with no zero-point energy unless they say so. The slab is Rh80, with its lowest 48 atoms held, in a cell of 1.16 nm² by 25 Å, with a dipole correction. Its k-mesh is 2×2 shifted for structures and 3×3 for energies, which are extrapolated from a Gaussian smearing of 0.2 eV. Each energy had a search for lower electronic states. rev-vdW-DF2's also tested for a magnet, and the other methods have spin only where it found one. Wavenumbers are with the slab held still, so by the reduced mass the stretch of a bond to one of its atoms is too low, by up to about half where that atom is much the lighter. Reactants and products are each at their lowest found, and apart, from runs that aren't among those timed here. Atoms count as bonded within 1.22 times the sum of their covalent radii plus 0.1 Å, and hollows of different stacking aren't told apart.", "search": "The learned potential PET-MAD began 18 scans and 40 guesses with the bonds half made, and refined the lowest, which it also tried at 24 other places. Another learned potential climbed from 32 copies of the lowest tops. DFT tried 2 of the lowest paths, and a lower one may exist. Moves between sites and conformers are taken to be faster than the step. One calculator jumped between all these structures, which is the likely cause of any warning on its trajectory's energy.", "known_errors": ["Against 15 barriers of small molecules on Ru, Rh, Ir and NiAl, derived from measurements (three are those of functionals that match molecular beams, one of them RPBE), the mean absolute error was 0.41 eV (46% of the mean size) in rev-vdW-DF2, 0.50 (55%) in r²SCAN+rVV10, 0.35 (39%) in optB88-vdW and 0.16 (18%) in RPBE. On average rev-vdW-DF2 put the 7 from the gas 0.56 eV (77%) too low, the 5 splittings on the surface 0.29 eV (31%) too low and the 3 recombinations 0.28 eV (22%) too high. In rev-vdW-DF2, 29 differences between them of over 0.2 eV (0.87 on average) were 58% off, and 86% had the right sign. So rev-vdW-DF2 missed our pass mark (0.2 eV and 25%, with differences under 50% off and 85% right in sign). RPBE met it. Trends between faces are barely tested. No measured case had a halogen, a precursor or a large ligand, or was on Mo or a silicide.", "A random 162 steps were searched again on PET-MAD alone, about three times as hard and from another seed. In rev-vdW-DF2 its top was over 0.1 eV lower (about 14% of a typical barrier) in 24, and that much higher in 11. Only 10 of the lower ones were converged saddles that lead to the products, and those were at most 0.5 eV lower.", "As a test of the program alone, VASP made r²SCAN+rVV10 single points on the same structures for 1099 steps of smaller fragments without spin. Its barriers differed from our DFT code's by a mean 0.004 eV (0.6% of their mean size), and by at most 0.03."], "outcome": "The top is a saddle that was converged on DFT's forces, with a negative curvature along its mode. DFT relaxations from its two sides gave the structures before and after it. Those could stop at 0.05 eV/Å, so either may be a shelf and no true minimum.", "top_above_the_reactants_eV": {"rev-vdW-DF2": 0.66, "r²SCAN+rVV10": 0.62, "optB88-vdW": 0.74, "RPBE": 0.69, "range": "0.12 eV, 18% of their mean size (0.12 eV without RPBE)"}, "reaction_energy_eV": {"rev-vdW-DF2": -0.03, "r²SCAN+rVV10": -0.02, "optB88-vdW": 0.04, "RPBE": -0.2, "range": "0.24 eV, of values near zero (0.07 eV without RPBE)", "signs": "differ, but only by RPBE's"}, "rates": {"about": "By transition-state theory, at kT/h over the highest in free energy of the top and the two sides, with no tunnelling, diffusion or count of equivalent paths. Where two fragments meet, a constant is per site, and is to be multiplied by both coverages. The adsorbate's atoms vibrate harmonically on a rigid slab, with imaginary modes and those under 50 cm⁻¹ raised to that, which understates the entropy of what is loosely bound.", "°C": [200, 300, 400], "forward": {"rev-vdW-DF2_zero_point_change_to_the_top_eV": -0.14, "rev-vdW-DF2_prefactor_over_the_top_at_300_°C_per_s": "1.5e+13", "log10_rate_constant_per_s": {"rev-vdW-DF2": [7.5, 8.6, 9.3], "r²SCAN+rVV10": [7.9, 8.9, 9.6], "optB88-vdW": [6.7, 7.9, 8.7], "RPBE": [7.2, 8.3, 9.1], "range": [1.2, 1.0, 0.9], "range_without_RPBE": [1.2, 1.0, 0.9]}}, "backward": {"rev-vdW-DF2_zero_point_change_to_the_top_eV": 0.0, "rev-vdW-DF2_prefactor_over_the_top_at_300_°C_per_s": "2.2e+12", "log10_rate_constant_per_s": {"rev-vdW-DF2": [4.9, 6.2, 7.1], "r²SCAN+rVV10": [5.4, 6.6, 7.5], "optB88-vdW": [4.8, 6.1, 7.1], "RPBE": [2.8, 4.5, 5.7], "range": [2.6, 2.1, 1.8], "range_without_RPBE": [0.6, 0.5, 0.4]}}}, "in_rev-vdW-DF2": {"apart": {"CHC(O)CHC(O)O*": "C to 2 Rh (×2); O to 1 Rh (×2); C to 1 Rh; O to 2 Rh", "CC(O)CHC(O)O*": "C to 4 Rh; C to 1 Rh; O to 1 Rh; O to 2 Rh", "H*": "H to 2 Rh"}, "along_the_path": {"before": {"eV_against_the_top_on_the_structures_mesh": -0.63, "parting_C1–H2_Å": 1.1, "bonded": "C to 2 Rh (×2); O to 1 Rh (×2); C to 1 Rh; O to 2 Rh"}, "top": {"eV_against_the_top_on_the_structures_mesh": 0.0, "parting_C1–H2_Å": 1.53, "bonded": "C to 3 Rh; H to 1 Rh; C to 2 Rh; O to 1 Rh (×2); C to 1 Rh; O to 2 Rh"}, "after": {"eV_against_the_top_on_the_structures_mesh": -0.63, "parting_C1–H2_Å": 2.93, "bonded": "C to 4 Rh; H to 2 Rh; C to 2 Rh; O to 1 Rh (×2); C to 1 Rh; O to 2 Rh"}}, "at_the_top": {"bonds_to_the_slab_Å": {"C1–Rh(s)": [1.94, 1.94, 2.51], "H2–Rh(s)": [1.64], "C3–Rh(s)": [2.36, 2.46], "O4–Rh(s)": [2.13], "C5–Rh(s)": [2.15], "O8–Rh(s)": [2.14, 2.18], "O9–Rh(s)": [2.1]}, "own_bonds_Å": {"C1–C3": 1.46, "C3–O4": 1.31, "C3–C5": 1.45, "C5–H6": 1.09, "C5–C7": 1.46, "C7–O8": 1.33, "C7–O9": 1.29}, "bader_charge_e": -1.29, "bader_charges_e": {"C1": -0.29, "H2": 0.03, "C3": 0.68, "O4": -1.0, "C5": -0.08, "H6": 0.1, "C7": 1.34, "O8": -1.02, "O9": -1.05}, "work_function_eV": {"clean": 5.37, "with_it": 5.44}, "d_band_centre_of_the_bonded_atoms_when_clean_eV": -1.69, "largest_move_of_a_slab_atom_Å": 0.2, "wavenumbers_cm-1": "730i 125 155 193 255 278 305 319 331 380 415 449 530 598 619 665 720 821 880 990 1183 1200 1247 1313 1372 1840 3087", "structure_Å": "C1 0.00 0.00 1.14; H2 0.68 -1.22 1.75; C3 -1.20 0.22 1.94; O4 -1.92 -0.84 2.23; C5 -1.66 1.57 2.20; H6 -2.60 1.67 2.75; C7 -0.91 2.80 1.99; O8 0.39 2.80 1.68; O9 -1.51 3.93 2.13; Rh(s) -1.90 -1.31 0.15; Rh(s) 0.94 1.39 0.17; Rh(s) 0.94 -1.37 0.15; Rh(s) -1.92 1.45 0.06; Rh(s) 0.92 4.16 0.06; Rh(s) -1.90 4.19 0.08"}}, "run_times": ["a search for a fragment's poses with the learned potential PET-MAD (89 atoms): 733 s on 16 vCPUs (AMD EPYC).", "a search for a step's saddles with the learned potential PET-MAD (89 atoms): 583 s on 16 vCPUs (AMD EPYC).", "rev-vdW-DF2 search for a saddle and its ends in our DFT code, with the learned potential PET-MAD choosing the steps (89 atoms): 1,933 s on 16 vCPUs (Intel Xeon).", "rev-vdW-DF2 relaxation of a slab in our DFT code (80 atoms): 67 s on 16 vCPUs (Intel Xeon).", "rev-vdW-DF2 single point on a slab in our DFT code, with a search for lower electronic states, 3 runs (80 to 89 atoms): 36 to 763 s each on 16 vCPUs (AMD EPYC, Intel Xeon).", "r²SCAN+rVV10 single point on a slab in our DFT code, with a search for lower electronic states, 2 runs (80 to 89 atoms): 157 to 450 s each on 16 vCPUs (AMD EPYC, Intel Xeon).", "optB88-vdW single point on a slab in our DFT code, with a search for lower electronic states, 2 runs (80 to 89 atoms): 77 to 129 s each on 16 vCPUs (AMD EPYC, Intel Xeon).", "RPBE single point on a slab in our DFT code, with a search for lower electronic states, 2 runs (80 to 89 atoms): 66 to 153 s each on 16 vCPUs (AMD EPYC, Intel Xeon).", "searches for saddles and their ends with a learned potential, and not DFT (89 atoms): 19 s on one shared H100.", "rev-vdW-DF2 force constants of an adsorbate by finite differences in our DFT code, 2 runs (89 atoms): 747 to 1,026 s each on 16 vCPUs (AMD EPYC, Intel Xeon)."]}